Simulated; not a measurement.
{"formula": "BaCoSbO5", "space_group": "C2/c", "property": "altermagnetism and spin splitting", "method": {"name": "r²SCAN+U (U = 2.3 eV on Co)", "program": "dft", "known_error": "Its classing of a given order agreed with a second analysis for all 137 antiferromagnets in our tests, so it is as sure as the calculated order and structure."}, "notes": ["In the calculated order, spins are opposed in all of the Co–Co pairs at 4.21 Å and in none at 5.16 Å. The real crystal's pattern can be another.", "The values leave out spin–orbit coupling.", "The remaining notes are on the crystal's structure and ground state.", "In our tests on oxides, the gap in r²SCAN with a U missed measured ones by 0.5 eV on average, and was about as often too wide as too narrow.", "r²SCAN+U can choose the wrong magnetic order, or give one to a crystal that really has none."], "values": {"is_altermagnet": false, "largest_spin_moment_within_a_sphere_μB": 2.85}, "structure": {"cell": {"a": 6.879, "b": 9.625, "c": 7.419, "beta": 111.55}, "sites": [["Ba", "4e", 0, 0.3358, 0.25], ["Co", "4e", 0, 0.6866, 0.25], ["Sb", "4a", 0, 0, 0], ["O", "4e", 0, 0.0643, 0.25], ["O", "8f", 0.088, 0.1909, 0.5964], ["O", "8f", 0.1975, 0.4331, 0.9192]], "relaxed_in": "r²SCAN+U (U = 2.3 eV on Co)", "starting_structure": "a calculated one from the Alexandria database"}, "ground_state": {"method": "r²SCAN+U", "program": "dft", "energy_above_hull_meV_per_atom": 75, "magnetic_order": "antiferromagnetic"}, "notes_on_the_results": {"notes": ["It isn't an altermagnet, since a translation takes one spin's atoms to the other's, which makes the two spins' bands the same at every k-point. None of the orders that were searched is one."]}}